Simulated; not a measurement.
{"formula": "C11H9BrO4", "space_group": "P2_1", "property": "Bader charges", "method": {"name": "r²SCAN+rVV10, with Bader's analysis of the density", "program": "our DFT code", "known_error": "In our tests on over 100 crystals, our DFT code's and VASP's mean charges of an element differed by 0.01 e in the median, and by about 0.3 e at most, in perchlorates, where our DFT code's match a calculation with all the electrons."}, "notes": ["Sites are numbered by element in the order of the structure's list, and are given only where an element's atoms differ by 0.05 e or more.", "A Bader charge is not an oxidation state: in a salt it's usually smaller, and in an alloy it also counts how the atoms share the space.", "Our own script averages the atoms' charges, and gives any maximum of the density on a bond between two like atoms of a non-metal or metalloid to those atoms.", "The remaining notes are on the crystal's structure and ground state.", "In a crystal of molecules, the gap in r²SCAN+rVV10 was typically 35 to 45% narrower than by G₀W₀ in our tests."], "structure": {"cell": {"a": 3.79, "b": 11.102, "c": 11.752, "beta": 95.9}, "sites": [["C", "2a", 0.0257, 0, 0.3398], ["C", "2a", 0.066, 0.5988, 0.5989], ["C", "2a", 0.0713, 0.1035, 0.5154], ["C", "2a", 0.1116, 0.8661, 0.2033], ["C", "2a", 0.2385, 0.9086, 0.3901], ["C", "2a", 0.284, 0.0115, 0.5686], ["C", "2a", 0.3256, 0.5138, 0.1119], ["C", "2a", 0.3855, 0.6727, 0.9837], ["C", "2a", 0.3672, 0.9095, 0.5033], ["C", "2a", 0.4084, 0.469, 0.2296], ["C", "2a", 0.404, 0.033, 0.6873], ["H", "2a", 0.0064, 0.1799, 0.5667], ["H", "2a", 0.0802, 0.2991, 0.832], ["H", "2a", 0.102, 0.6812, 0.959], ["H", "2a", 0.2403, 0.6682, 0.6371], ["H", "2a", 0.3072, 0.8872, 0.1441], ["H", "2a", 0.3255, 0.1207, 0.717], ["H", "2a", 0.5122, 0.7607, 0.9855], ["H", "2a", 0.4644, 0.3377, 0.4607], ["H", "2a", 0.5003, 0.6126, 0.9241], ["O", "2a", 0.0717, 0.4748, 0.7717], ["O", "2a", 0.1646, 0.4574, 0.0345], ["O", "2a", 0.2878, 0.8225, 0.3097], ["O", "2a", 0.4494, 0.6261, 0.0985], ["Br", "2a", 0.2318, 0.3123, 0.2495]], "relaxed_in": "r²SCAN+rVV10", "starting_structure": "a measured one from the Crystallography Open Database"}, "values": {"mean_charges_e": {"C": 0.36, "H": 0.08, "O": -1.15, "Br": -0.06}, "charges_of_unlike_sites_e": {"C1": 0.49, "C2": 0.02, "C3": -0.03, "C4": 0.94, "C5": 0.46, "C6": 0.03, "C7": 1.65, "C8": 0.41, "C9": 0.03, "C10": -0.1, "C11": 0.02, "O1": -1.11, "O2": -1.23, "O3": -1.12, "O4": -1.15}, "mean_basin_volumes_Å3": {"C": 9.0, "H": 6.1, "O": 15.4, "Br": 30.7}}, "ground_state": {"method": "r²SCAN+rVV10", "program": "our DFT code", "energy_above_hull_meV_per_atom": 308, "magnetic_order": "none"}, "notes_on_the_results": {"notes": ["The remaining notes are on the crystal's structure and ground state.", "Its volume ends 8% smaller than in the measured structure from which it began. The calculation leaves out thermal and zero-point expansion."]}, "run_times": {"this_property": ["Our DFT code, r²SCAN+rVV10 single point with Bader charges (50 atoms, 90 k-points): 58 s on 16 vCPUs (Intel Xeon)."]}}